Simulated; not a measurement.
{"formula": "Th2SbN2", "space_group": "I4/mmm", "property": "electron–phonon coupling and superconductivity", "method": {"name": "An attempt at harmonic phonons and their coupling to the electrons by linear response in PBEsol, with spin–orbit coupling, and then at the isotropic Eliashberg equations, with an assumed μ* of 0.13, the conventional value (arXiv:cond-mat/9604124), which we take at the phonons' root mean square energy", "program": "dft"}, "notes": ["The second relaxation has no spin–orbit coupling.", "It's in PBEsol since we don't run r²SCAN's linear response with spin–orbit coupling."], "caution": "Some of these results are doubtful; see the notes after them.", "structure": {"cell": {"a": 4.051, "c": 13.897}, "sites": [["Th", "4e", 0, 0, 0.3333], ["Sb", "2a", 0, 0, 0], ["N", "4d", 0, 0.5, 0.25]], "relaxed_in": "r²SCAN", "starting_structure": "a measured one from the Crystallography Open Database"}, "values": {"electron_phonon_coupling_lambda": null, "superconducting_temperature_K": null}, "ground_state": {"method": "r²SCAN", "program": "dft", "energy_above_hull_meV_per_atom": 0, "magnetic_order": "none"}, "notes_on_the_results": {"notes": ["No value is given. Its softest phonons depend too much on how they are interpolated, as they do in a crystal that is nearly unstable, or on a mesh that is too coarse. There were 4 runs, in which the phonons' mesh, the k-points and the Fermi surface's mesh stood for supercells of the following widths. At 11, 34 and 91 Å, the softest phonons depended much on their interpolation, and λ was 0.81. At 14, 27 and 109 Å, the softest phonons depended much on their interpolation, and λ was 0.86. At 16, 32 and 96 Å, some phonons came out imaginary between the calculated wavevectors. At 20, 40 and 120 Å, the softest phonons depended much on their interpolation, and λ was 0.90. No larger mesh was tried, by our limits on a calculation's memory and time.", "The run's numbers follow all the same. They may be far off.", "The DFT code relaxed the crystal again in PBEsol, where its volume is 3.9% smaller. Linear response gave its harmonic phonons and their coupling to the electrons, with spin–orbit coupling, on a mesh that stands for a supercell 20 Å wide. The electrons' smearing of 0.4 eV, with which the phonons were calculated, can hide a weak charge-density wave. For the sums over the Fermi surface, the phonons and their coupling were interpolated onto a much denser mesh.", "Coupling: λ = 0.90, with 0.20 states per eV per atom at PBEsol's Fermi level. The phonons that couple have a logarithmic mean of 3.1 meV and a root mean square of 9.0 meV, so λ⟨ω²⟩ = 73 meV². That product goes inversely as the mass of the atoms that move, so it weighs light atoms most, and compares the strength of scattering only between crystals of like masses. The highest phonon is 81.4 meV.", "Phonons under 3.4 meV give half of λ. Phonons this soft may be real, or too soft. In our test, r²SCAN gave Cd such phonons, and over twice its measured λ. By wavevector, the 7% of the zone that couples most strongly gives half. The three lowest of the 15 branches give 94%. By the atoms that move, Th gives 0.20, Sb gives 0.68 and N gives 0.02.", "Transition: the isotropic Eliashberg equations give 1.7 K with an assumed repulsion of μ* = 0.13 at the phonons' root mean square energy, 2.0 K with 0.10 and 1.3 K with 0.16. McMillan's formula gives 1.8 K, and Allen and Dynes's 1.9 K.", "The anisotropic equations, which let the gap vary over the Fermi surface as it can in a clean crystal, and follow the density of states away from the Fermi level, give 1.8 K. At a quarter of that temperature, the middle 90% of the states at the Fermi level have gaps of 0.17 to 0.33 meV, a spread of 58% of their mean.", "The coupling makes the electrons 1 + λ = 1.90 times as heavy, and with that their heat capacity over the temperature is γ = 4.54 mJ/(mol K²) per formula unit. The bands alone give a plasma energy of E = 3.5 eV and a Fermi speed of v = 0.71 × 10⁶ m/s, in the mean over directions. Without defects, the London penetration depth is then ħc√(1 + λ)/E = 78 nm. Mitrović's fit gives a superconducting gap of Δ = 0.268 meV for the isotropic transition, and so a coherence length of ħv/(πΔ(1 + λ)) = 291 nm.", "With an eighth of the points on the mesh for the Fermi surface, λ comes out 6% higher, and the transition within 0.1 K. That is usually mostly the coarser mesh's own error, and no error bar. The full mesh's density of states is within 3% of the converged one. These numbers are from the run at 20, 40 and 120 Å. At q = (0.5, 0, 0.5) in the reciprocal axes of the cell that is given, where a distortion would double the primitive cell, the phonons are merely interpolated, so an instability there could be missed. Correcting the interpolated phonons on a finer mesh of k-points moves λ by an estimated 43%, so it is rougher than usual."], "on_the_method": {"known_error": "In our tests on 11 heavy superconductors it gave 0.4 to 3.4 times the measured transition temperatures, and typically 0.8 times. Those runs had passed the checks that this one failed."}}, "run_times": {"this_property": ["PBEsol single point, 2 runs (5 atoms): 6 s (72 k-points) and 12 s (800 k-points) on 4 vCPUs (Intel Xeon).", "PBEsol relaxation (5 atoms, 400 k-points, 6 steps): 16 s on 4 vCPUs (Intel Xeon).", "PBEsol+SOC DFPT electron–phonon coupling with its ground state, Boltzmann resistivity and Eliashberg equations, 3 runs (5 atoms): from 1.8 h (200 k-points, 25-point q-mesh, 12,800-point fine k- and q-mesh) to 13 h (600 k-points, 75-point q-mesh, 16,200-point fine k- and q-mesh) on 60 vCPUs (Intel Xeon), summing to 17 h.", "PBEsol+SOC DFPT electron–phonon coupling with its ground state, Boltzmann resistivity and Eliashberg equations, completed despite an imaginary phonon (5 atoms, 256 k-points, 32-point q-mesh, 6,912-point fine k- and q-mesh): 2.0 h on 60 vCPUs (Intel Xeon).", "Together these used 1157 vCPU-hours."]}}